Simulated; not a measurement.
{"formula": "Ba2MgBiAs", "space_group": "Cmc2_1", "property": "large polarons", "method": {"name": "r²SCAN+rVV10, by Fröhlich's model and Feynman's solution of it, from the band masses, the Born charges and the vibrations at Γ, with the response to a field in r²SCAN", "program": "dft", "known_error": "In our tests on six simple semiconductors and halides, the electrons' coupling lay within 20% of the value that follows from measurements in five (listed by Devreese, arXiv:cond-mat/0004497) and was half of it in CuCl (whose measured phonon we took from memory), and holes, edges of d or f bands and compounds of Pb, Bi or Po weren't tested."}, "notes": ["Spin–orbit coupling is left out. Where an edge is made of the levels of Bi or As, other than s levels, it can change that carrier's mass severalfold, and the other values change with the mass.", "Masses are in electron masses, at the polar phonons' energy from each band edge, and α is the Fröhlich coupling. The model leaves out short-range forces, which can trap a carrier whatever its α.", "Here k is in the reciprocal vectors of the cell that is given.", "The remaining notes are on the crystal's structure and ground state.", "The ground state's two gaps alone don't show whether spin–orbit coupling has inverted the bands.", "Without spin–orbit coupling, the gap in r²SCAN+rVV10 of a compound of Pb, Bi or Po can be far wider than the real one, as it is in PbTe and Bi₂Te₃.", "With spin–orbit coupling a gap in r²SCAN+rVV10 is usually too narrow, unless the bands are inverted, so it needn't be nearer the real one than the gap without."], "caution": "Some of these results are doubtful; see the notes after them.", "values": {"electron_frohlich_coupling": 0.527, "electron_polaron_binding_meV": 9.8, "electron_polaron_mass_m_e": 0.19, "hole_frohlich_coupling": 0.879, "hole_polaron_binding_meV": 16, "hole_polaron_mass_m_e": 0.41, "mean_longitudinal_polar_phonon_meV": 18}, "structure": {"cell": {"a": 4.736, "b": 17.723, "c": 8.577}, "sites": [["Ba", "4a", 0, 0.041, 0], ["Ba", "4a", 0, 0.2171, 0.3622], ["Mg", "4a", 0, 0.404, 0.153], ["Bi", "4a", 0, 0.4322, 0.7996], ["As", "4a", 0, 0.1644, 0.726]], "relaxed_in": "r²SCAN+rVV10", "starting_structure": "a calculated one from the Open Quantum Materials Database"}, "ground_state": {"method": "r²SCAN+rVV10", "program": "dft", "energy_above_hull_meV_per_atom": 23, "magnetic_order": "none"}, "notes_on_the_results": {"notes": ["ε∞ is 9.25 and ε₀ is 16.0, and 1/ε∞ − 1/ε₀, as a mean over directions, is 0.0458. The longitudinal polar modes that screen most lie between 12 and 30 meV.", "Electrons, at Γ: the conductivity mass is 0.17, and α uses ⟨√m⟩² = 0.17. Summed over the polar modes, α is 0.53, and with a mean phonon of 18 meV the length √(ħ/2mω) is 34.5 Å. The polaron is bound by 9.8 meV, and its mass is 0.19. Another valley at the zone-boundary point k = (0, 1, 0), 0.10 eV further from the gap, is left out.", "Holes, at Γ: the conductivity mass is 0.33, and α uses ⟨√m⟩² = 0.46. Summed over the polar modes, α is 0.88, and with a mean phonon of 18 meV the length √(ħ/2mω) is 21.3 Å. The polaron is bound by 16.2 meV, and its mass is 0.41. With the band's anisotropy, the coupling is taken to add to the polaron's mass as α = 1.22 would in a round band. By direction and band, the masses run from about 0.13 to 1.2 or more, so one mass stands for them only roughly.", "With so narrow a calculated gap, ε∞ and a light band's mass can be far off, and the polarons' values with them.", "Spin–orbit coupling may invert the bands, and these values, which leave it out, could then be far off."]}, "run_times": {"this_property": ["r²SCAN+rVV10 finite-difference Γ-point phonons with their ground state (10 atoms, 144 k-points): 1.7 min on 16 vCPUs (AMD EPYC).", "r²SCAN DFPT permittivity and Born charges with their ground state (10 atoms, 144 k-points, further k-points of its own for the field's response): 73 s on 16 vCPUs (AMD EPYC).", "r²SCAN+rVV10 single point with band energies (10 atoms, 80 k-points, bands at 56 k-points): 22 s on 16 vCPUs (Intel Xeon).", "r²SCAN+rVV10 single point with band energies, 3 runs (10 atoms, 80 k-points, bands at 11 k-points): 22 to 27 s each on 4 vCPUs (Intel Xeon), summing to 75 s.", "Together these used 58 vCPU-minutes."]}}